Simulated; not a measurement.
{"formula": "Cs3SbS3", "space_group": "P2_13", "property": "surface energy and band edges", "of": {"face": "(1 1 0)", "termination": "S, with Cs at 0.49 Å beneath it as cut"}, "method": {"name": "r²SCAN+rVV10 on a slab", "program": "dft"}, "notes": ["The cut breaks 10.8 Cs–S (3.41 to 3.88 Å) bonds per nm², for the two new faces together.", "The slab is bare and stoichiometric. A learned potential (PET-OMat) chose its cut and starting positions, from which r²SCAN+rVV10 relaxed it, with its middle held.", "The values leave out spin–orbit coupling.", "The remaining notes are on the crystal's structure and ground state.", "The gap in r²SCAN+rVV10 is typically 20 to 30% too narrow, by our tests."], "caution": "Some of these results are doubtful; see the notes after them.", "values": {"surface_energy_J_per_m2": null, "ionisation_energy_eV": null, "electron_affinity_eV": null}, "structure": {"cell": {"a": 10.214}, "sites": [["Cs", "4a", 0.0595, 0.0595, 0.0595], ["Cs", "4a", 0.5636, 0.5636, 0.5636], ["Cs", "4a", 0.8197, 0.8197, 0.8197], ["Sb", "4a", 0.279, 0.279, 0.279], ["S", "12b", 0.0515, 0.2582, 0.3467]], "relaxed_in": "r²SCAN+rVV10", "starting_structure": "a calculated one from the Materials Project", "slab": {"atoms": 84, "thickness_A": 21.7, "surface_cell": {"a": 10.21, "b": 14.45, "gamma": 90.0}}}, "ground_state": {"method": "r²SCAN+rVV10", "program": "dft", "energy_above_hull_meV_per_atom": 0, "magnetic_order": "none"}, "notes_on_the_results": {"notes": ["More than 3.5 Å below the face, neighbouring atoms move 0.5 Å against each other as the slab relaxes, so it may no longer be a piece of this crystal. So its figures are unreliable, and none is given as a value.", "The remaining notes are on the crystal's structure and ground state.", "Learned potentials relaxed some other structures of this formula and put them higher, and DFT didn't calculate them, so one may still be lower."], "on_the_method": {"known_error": "None applies, since it gives no value."}}, "run_times": {"this_property": ["The learned potential PET-OMat, first guess at the structure, which DFT may not use (28 atoms): 16 s on 4 vCPUs (Intel Xeon).", "The learned potential PET-OMat, screening and relaxations of candidate slabs, 4 runs (at most 128 atoms): from 1.9 min (1 face) to 7.8 min (8 faces) on 16 vCPUs (AMD EPYC), summing to 16 min.", "r²SCAN+rVV10 relaxation in a fixed cell, 7 runs (cell with vacuum): from 52 s (56 atoms, 4 k-points, 5 steps) to 3.4 min (84 atoms, 8 k-points, 6 steps) on 16 vCPUs, summing to 13 min.", "r²SCAN+rVV10 relaxation in a fixed cell (140 atoms, 8 k-points, cell with vacuum, 12 steps): 7.7 min on 32 vCPUs (AMD EPYC).", "r²SCAN+rVV10 single point, 5 runs: from 22 s (28 atoms, 12 k-points) to 2.2 min (56 atoms, 4 k-points, cell with vacuum) on 4 vCPUs, summing to 5.0 min.", "r²SCAN+rVV10 single point, 11 runs: from 36 s (56 atoms, 4 k-points, cell with vacuum) to 4.7 min (84 atoms, 16 k-points, cell with vacuum) on 16 vCPUs, summing to 20 min.", "r²SCAN+rVV10 single point, 2 runs (cell with vacuum): 3 s (56 atoms, 4 k-points) and 4 s (84 atoms, 2 k-points) on one H100 GPU.", "r²SCAN+rVV10 single point (140 atoms, 18 k-points, cell with vacuum): 5.3 min on 32 vCPUs (AMD EPYC).", "r²SCAN+rVV10 single point with band energies, 3 runs: from 10 s (28 atoms, 3×3×3 k-mesh, bands at 1 k-point) to 3.2 min (84 atoms, 4 k-points, bands at 12 k-points, cell with vacuum) on 16 vCPUs (AMD EPYC), summing to 6.0 min.", "r²SCAN+rVV10 single point with band energies (140 atoms, 18 k-points, bands at 9 k-points, cell with vacuum): 7.2 min on 32 vCPUs (AMD EPYC).", "r²SCAN+rVV10 single point with band energies (28 atoms, 2×2×2 k-mesh, bands at 1 k-point): 22 s on 4 vCPUs (AMD EPYC).", "HSE06 single point with band energies (28 atoms, 3×3×3 k-mesh, bands at 2 k-points): 57 s on 32 vCPUs (AMD EPYC).", "HSE06 single point, 2 runs (cell with vacuum): 3.1 min (56 atoms, 4 k-points) and 5.7 min (84 atoms, 2 k-points) on 16 vCPUs (AMD EPYC).", "Together these used 29 vCPU-hours and 8 s of an H100.", "These runs were for 6 cuts of its faces together."]}}